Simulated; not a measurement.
{"formula": "SrMg6Zn3", "space_group": "P2_1/m", "property": "Bader charges", "method": {"name": "r²SCAN, with Bader's analysis of the density", "program": "our DFT code", "known_error": "In our tests on over 100 crystals, our DFT code's and VASP's mean charges of an element differed by 0.01 e in the median, and by about 0.3 e at most, in perchlorates, where our DFT code's match a calculation with all the electrons."}, "notes": ["Sites are numbered by element in the order of the structure's list, and are given only where an element's atoms differ by 0.05 e or more.", "A Bader charge is not an oxidation state: in a salt it's usually smaller, and in an alloy it also counts how the atoms share the space.", "Our own script averages the atoms' charges, and gives any maximum of the density on a bond between two like atoms of a non-metal or metalloid to those atoms.", "Electrons between the atoms, as in an electride, count as an atom's unless the density has a maximum there."], "structure": {"cell": {"a": 8.333, "b": 4.588, "c": 11.841, "beta": 101.03}, "sites": [["Sr", "2e", 0.0577, 0.25, 0.239], ["Mg", "2e", 0.1088, 0.25, 0.5687], ["Mg", "2e", 0.3325, 0.25, 0.8598], ["Mg", "2e", 0.3987, 0.25, 0.4657], ["Mg", "2e", 0.5996, 0.25, 0.7227], ["Mg", "2e", 0.6599, 0.25, 0.3205], ["Mg", "2e", 0.7294, 0.25, 0.9828], ["Zn", "2e", 0.0647, 0.25, 0.9689], ["Zn", "2e", 0.4291, 0.25, 0.1216], ["Zn", "2e", 0.7823, 0.25, 0.5529]], "relaxed_in": "r²SCAN", "starting_structure": "a calculated one from the Alexandria database"}, "values": {"mean_charges_e": {"Sr": 1.31, "Mg": 1.14, "Zn": -2.72}, "charges_of_unlike_sites_e": {"Mg1": 1.12, "Mg2": 1.11, "Mg3": 1.18, "Mg4": 1.15, "Mg5": 0.9, "Mg6": 1.38, "Zn1": -1.46, "Zn2": -2.9, "Zn3": -3.8}, "mean_basin_volumes_Å3": {"Sr": 21.8, "Mg": 11.4, "Zn": 43.9}}, "ground_state": {"method": "r²SCAN", "program": "our DFT code", "energy_above_hull_meV_per_atom": 32, "magnetic_order": "none"}, "run_times": {"this_property": ["Our DFT code, r²SCAN single point with Bader charges (20 atoms, 210 k-points): 37 s on 16 vCPUs (AMD EPYC)."]}}